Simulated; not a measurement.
{"formula": "C", "crystal": "diamond", "space_group": "Fd-3m", "property": "how much a point defect lowers the lattice thermal conductivity", "of": {"defect": "Sb on C's site", "site": "8a (0.125, 0.125, 0.125)", "charge": 1, "unpaired_electrons": 0, "guest's_distance_from_that_site_in_r²SCAN_Å": 0.0, "masses_amu": {"Sb": 121.8, "C": 12.0}, "1e20_per_cm3_as_percent_of_the_atoms": 0.056}, "series": ["Defects on C's site in diamond, at a charge of +1, as scatterers of heat", "Sb on C's site in diamond, at each charge, as a scatterer of heat", "Sb on C's site in different crystals, at a charge of +1, as a scatterer of heat"], "method": {"programs": "VASP 6.6.1 for the forces, phono3py 4.13 for three-phonon scattering and the Boltzmann equation, FourPhonon 1.3 for four-phonon scattering, and our own scripts for the sum over the three lowest branches, isotope scattering (by Tamura's formula), relaxations, force constants and T-matrix", "steps": ["The defect's spin and starting structure were taken from a separate search of ours in VASP, among several structures.", "It was relaxed in r²SCAN in supercells of 64 and 216 sites, and from r²SCAN's structure in HSE06 and in PBEsol in 64, each at that method's own lattice constants, in a uniform background charge. Since one k-point can distort a defect in the small supercell, r²SCAN relaxed it there with 4 symmetric ones, and the force that one alone then leaves was taken out of the other two methods' relaxations. Its distances and stretching constants are given for the large supercell in r²SCAN, and for the small one in the other two.", "In each of those, force constants were calculated for the guest and its first neighbours, and for any far-moved or spin-bearing atoms and their neighbours, by moves of ±0.02 Å, with symmetry used for equivalent atoms. In r²SCAN's small supercell that was done for the nearest 17 atoms, out to about the second neighbours, and every method takes the outer ones' part from there. HSE06 and PBEsol take the change from the small supercell to the large one from r²SCAN. Further out, to about 7 Å, the change in the force constants comes from the defect's strain and the pure crystal's third-order constants.", "Each phonon's rate of scattering is the T-matrix's, which holds to all orders for one defect in an endless crystal (after Mingo and others, 2010). It's averaged over the defect's orientations, multiplied by the concentration, and added to the phonon's other rates. A rate that is given for a frequency is a weighted mean over the phonons within about 12% of it, each scaled to it as the fourth power (or within about 20% and as the square, for the pure crystal's). So near a sharp resonance it can be far from the rate at that very frequency. Mass and bonds interfere, so their separate parts don't add up to the whole. A resonance here is a frequency at which one scattering channel's phase shift rises through an odd multiple of π/2, where that channel scatters as strongly as it can. It may be sharp or very broad, and is counted only if the shift goes on by at least 0.1π before it falls back. The shifts are found with the crystal's spectrum smoothed over about 0.2% of its highest frequency, so a resonance that needs a sharper feature of that spectrum, such as a flat band's edge, isn't counted. In 200 tests on coarser grids of frequencies and wavevectors, 96% gave the same result within 3%. In the others the lowest resonance moved by up to 60%, or was found on only one grid.", "The pure crystal was relaxed in each method, at 0 K and with no thermal expansion. HSE06's was relaxed in r²SCAN with the hybrid's change in the forces and stress added, as found in a supercell of 64 atoms.", "Its harmonic force constants come from moving each atom by ±0.02 Å, in r²SCAN in a supercell of 216 atoms. HSE06's and PBEsol's are those, plus the method's own difference from r²SCAN in 64 atoms. Each supercell has one k-point, away from Γ, and a cutoff of 420 eV.", "Its third- and fourth-order constants were fitted to the forces in small, randomly shaken supercells, in r²SCAN and in PBEsol. HSE06 has no fit of its own. It takes r²SCAN's, with the third order multiplied by 1.06, the ratio of the two methods' cubic forces in one shaken supercell.", "The conductivity is the lattice's alone, with three-phonon, four-phonon and natural isotope scattering, and is a mean over directions unless one is named. Relaxation times were summed over a mesh of 29,791 wavevectors, except in the three lowest branches, which our own script summed over 6,000 distinct ones that crowd towards Γ. There the three- and four-phonon rates are interpolated, with the three-phonon ones near Γ calculated on meshes two and four times as fine. For longer waves than were calculated, both are taken to fall as the square of the frequency. What the full solution of the Boltzmann equation adds to the relaxation times' result was taken from a mesh of 9,261 wavevectors, and the tunnelling between branches was added."], "known_error": "This method missed our pass mark against measurements at 300 K. For 11 impurities that give few free carriers, r²SCAN's added thermal resistivity is typically off by a factor of 1.6, either way, where the mark was 1.5. The worst three are off by 2.5 to 3, and the conductivity itself typically by 22%. Of 21 pairs of their samples that differ clearly, 15 are in the right order. A twelfth impurity gave no result. It's much worse for dopants that give free carriers. For five in Si, 3C-SiC and GaN, the measured added resistivity is typically four times r²SCAN's, and can be far more, probably because the carriers' own scattering is left out. So these values aren't those of a crystal with that many free carriers. The change in the force constants is cut off beyond the nearest atoms, in every method alike. Against r²SCAN's own forces for a frozen sound wave, on ten dopants, that put the bonds' part of the scattering off by about 10% in the middle of the acoustic band, and by a typical factor of 1.5 (2.7 at worst) at the lowest frequencies tested, either way. Against published calculations of 12 defects, r²SCAN's added resistivity is within 40% for nine. For three shallow dopants it's about two to four times smaller than theirs, which we haven't explained."}, "results": {"r²SCAN": {"mean_conductivity_at_300_K_without_free_carriers_W_per_m_K": {"pure": 2250, "1e17 per cm³": 2220, "1e18 per cm³": 2040, "1e19 per cm³": 1360, "1e20 per cm³": 445, "1e21 per cm³": 107}, "defects_per_cm3_that_lower_it_by": {"a tenth": 1.1e+18, "half": 1.7e+19}, "with_1e20_defects_per_cm3": {"fall_at_300_K_percent": 80, "added_thermal_resistivity_at_300_K_m_K_per_kW": 1.8, "conductivity_at_300_K_with_part_of_the_scattering_W_per_m_K": {"the change of mass alone": 511, "the change of the bonds alone": 838}, "other_conductivities_W_per_m_K": {"at 200 K": {"pure": 4770, "with_defects": 567}, "at 400 K": {"pure": 1540, "with_defects": 427}, "at 600 K": {"pure": 964, "with_defects": 390}, "with boundaries that limit free paths to 20 nm, at 300 K": {"pure": 77.9, "with_defects": 61.7}, "with boundaries that limit free paths to 100 nm, at 300 K": {"pure": 314, "with_defects": 162}, "with boundaries that limit free paths to 1000 nm, at 300 K": {"pure": 1220, "with_defects": 287}}, "below_which_half_of_the_heat_is_carried_by_relaxation_times_at_300_K": {"frequency_THz": {"pure": 14}, "free_path_nm": {"pure": 500}}, "mean_scattering_rates_of_phonons_at_300_K_per_ns": {"4 THz": {"by_the_defects": 8.7, "by_their_mass_alone": 6.7, "by_their_bonds_alone": 0.19, "in_the_pure_crystal": 4.3}, "6 THz": {"by_the_defects": 480, "by_their_mass_alone": 130, "by_their_bonds_alone": 1.0, "in_the_pure_crystal": 8.7}, "8 THz": {"by_the_defects": 290, "by_their_mass_alone": 890, "by_their_bonds_alone": 3.7, "in_the_pure_crystal": 13}, "12 THz": {"by_the_defects": 76, "by_their_mass_alone": 100, "by_their_bonds_alone": 30, "in_the_pure_crystal": 19}, "16 THz": {"by_the_defects": 110, "by_their_mass_alone": 60, "by_their_bonds_alone": 160, "in_the_pure_crystal": 21}, "24 THz": {"by_the_defects": 110, "by_their_mass_alone": 76, "by_their_bonds_alone": 97, "in_the_pure_crystal": 40}}}, "lowest_resonance": {"frequency_THz": 6.7}, "the_guest's_neighbours": [{"to": "4 C", "distance_Å": 1.88, "stretching_constant_eV_per_Å2": 36.1}], "C's_neighbours_in_the_pure_crystal": [{"to": "4 C", "distance_Å": 1.54, "stretching_constant_eV_per_Å2": 13.8}], "principal_stiffnesses_against_moving_that_atom_alone_eV_per_Å2": {"Sb": [60.6, 60.6, 60.6], "C in the pure crystal": [46.2, 46.2, 46.2]}}, "HSE06": {"mean_conductivity_at_300_K_without_free_carriers_W_per_m_K": {"pure": 2510, "1e17 per cm³": 2470, "1e18 per cm³": 2260, "1e19 per cm³": 1500, "1e20 per cm³": 485, "1e21 per cm³": 115}, "defects_per_cm3_that_lower_it_by": {"a tenth": 9.9e+17, "half": 1.6e+19}, "with_1e20_defects_per_cm3": {"fall_at_300_K_percent": 81, "added_thermal_resistivity_at_300_K_m_K_per_kW": 1.7, "conductivity_at_300_K_with_part_of_the_scattering_W_per_m_K": {"the change of mass alone": 543, "the change of the bonds alone": 960}, "other_conductivities_W_per_m_K": {"at 200 K": {"pure": 5440, "with_defects": 617}, "at 400 K": {"pure": 1700, "with_defects": 465}, "at 600 K": {"pure": 1060, "with_defects": 429}, "with boundaries that limit free paths to 20 nm, at 300 K": {"pure": 79.3, "with_defects": 63.3}, "with boundaries that limit free paths to 100 nm, at 300 K": {"pure": 323, "with_defects": 169}, "with boundaries that limit free paths to 1000 nm, at 300 K": {"pure": 1300, "with_defects": 305}}, "below_which_half_of_the_heat_is_carried_by_relaxation_times_at_300_K": {"frequency_THz": {"pure": 14}, "free_path_nm": {"pure": 580}}, "mean_scattering_rates_of_phonons_at_300_K_per_ns": {"4 THz": {"by_the_defects": 8.1, "by_their_mass_alone": 6.2, "by_their_bonds_alone": 0.18, "in_the_pure_crystal": 3.3}, "6 THz": {"by_the_defects": 410, "by_their_mass_alone": 110, "by_their_bonds_alone": 0.97, "in_the_pure_crystal": 6.9}, "8 THz": {"by_the_defects": 320, "by_their_mass_alone": 950, "by_their_bonds_alone": 3.5, "in_the_pure_crystal": 11}, "12 THz": {"by_the_defects": 75, "by_their_mass_alone": 110, "by_their_bonds_alone": 28, "in_the_pure_crystal": 17}, "16 THz": {"by_the_defects": 110, "by_their_mass_alone": 61, "by_their_bonds_alone": 160, "in_the_pure_crystal": 19}, "24 THz": {"by_the_defects": 110, "by_their_mass_alone": 75, "by_their_bonds_alone": 96, "in_the_pure_crystal": 38}}}, "lowest_resonance": {"frequency_THz": 6.7}, "the_guest's_neighbours": [{"to": "4 C", "distance_Å": 1.86, "stretching_constant_eV_per_Å2": 38.6}], "C's_neighbours_in_the_pure_crystal": [{"to": "4 C", "distance_Å": 1.53, "stretching_constant_eV_per_Å2": 15.6}], "principal_stiffnesses_against_moving_that_atom_alone_eV_per_Å2": {"Sb": [62.2, 62.2, 62.2], "C in the pure crystal": [48.9, 48.9, 48.9]}}, "PBEsol": {"mean_conductivity_at_300_K_without_free_carriers_W_per_m_K": {"pure": 2220, "1e17 per cm³": 2190, "1e18 per cm³": 2020, "1e19 per cm³": 1370, "1e20 per cm³": 453, "1e21 per cm³": 107}, "defects_per_cm3_that_lower_it_by": {"a tenth": 1.1e+18, "half": 1.8e+19}, "with_1e20_defects_per_cm3": {"fall_at_300_K_percent": 80, "added_thermal_resistivity_at_300_K_m_K_per_kW": 1.8, "conductivity_at_300_K_with_part_of_the_scattering_W_per_m_K": {"the change of mass alone": 511, "the change of the bonds alone": 849}, "other_conductivities_W_per_m_K": {"at 200 K": {"pure": 4770, "with_defects": 574}, "at 400 K": {"pure": 1510, "with_defects": 433}, "at 600 K": {"pure": 934, "with_defects": 392}, "with boundaries that limit free paths to 20 nm, at 300 K": {"pure": 79.5, "with_defects": 63.4}, "with boundaries that limit free paths to 100 nm, at 300 K": {"pure": 319, "with_defects": 167}, "with boundaries that limit free paths to 1000 nm, at 300 K": {"pure": 1210, "with_defects": 297}}, "below_which_half_of_the_heat_is_carried_by_relaxation_times_at_300_K": {"frequency_THz": {"pure": 14}, "free_path_nm": {"pure": 490}}, "mean_scattering_rates_of_phonons_at_300_K_per_ns": {"4 THz": {"by_the_defects": 9.9, "by_their_mass_alone": 7.3, "by_their_bonds_alone": 0.21, "in_the_pure_crystal": 4.1}, "6 THz": {"by_the_defects": 690, "by_their_mass_alone": 150, "by_their_bonds_alone": 1.1, "in_the_pure_crystal": 8.2}, "8 THz": {"by_the_defects": 220, "by_their_mass_alone": 780, "by_their_bonds_alone": 4.1, "in_the_pure_crystal": 13}, "12 THz": {"by_the_defects": 72, "by_their_mass_alone": 95, "by_their_bonds_alone": 37, "in_the_pure_crystal": 19}, "16 THz": {"by_the_defects": 120, "by_their_mass_alone": 59, "by_their_bonds_alone": 170, "in_the_pure_crystal": 22}, "24 THz": {"by_the_defects": 100, "by_their_mass_alone": 80, "by_their_bonds_alone": 86, "in_the_pure_crystal": 42}}}, "lowest_resonance": {"frequency_THz": 6.5}, "the_guest's_neighbours": [{"to": "4 C", "distance_Å": 1.87, "stretching_constant_eV_per_Å2": 36.0}], "C's_neighbours_in_the_pure_crystal": [{"to": "4 C", "distance_Å": 1.54, "stretching_constant_eV_per_Å2": 14.2}], "principal_stiffnesses_against_moving_that_atom_alone_eV_per_Å2": {"Sb": [58.0, 58.0, 58.0], "C in the pure crystal": [45.1, 45.1, 45.1]}}}, "agreement": "At 300 K, 1e20 of these defects per cm³ lower the mean conductivity by 80% in r²SCAN, 81% in HSE06 and 80% in PBEsol. So the methods agree closely on the added resistivity, whose largest value is 1.08 times the smallest. Beside that of the C that it replaces, the guest's mean stiffness is 31% higher in r²SCAN, 27% higher in HSE06 and 28% higher in PBEsol. In every method the change of mass alone scatters more than that of the bonds. The lowest resonance is at 6.7 THz in r²SCAN, 6.7 THz in HSE06 and 6.5 THz in PBEsol.", "structure": {"host": {"cell_in_Å": {"r²SCAN": {"a": 3.561}, "HSE06": {"a": 3.543}, "PBEsol": {"a": 3.555}}, "sites_in_r²SCAN": [["C", "8a", 0.125, 0.125, 0.125]], "origin_choice": 2, "starting_structure": "a measured one from the Crystallography Open Database"}, "the_guest's_place_in_r²SCAN_as_fractions_of_the_cell": [0.125, 0.125, 0.125], "nearby_atoms_in_r²SCAN_in_Å_from_the_guest_with_x_along_a_and_y_in_the_plane_of_a_and_b": [["Sb", 0.0, 0.0, 0.0], ["C", 1.08, -1.08, 1.08], ["C", 1.08, 1.08, -1.08], ["C", -1.08, 1.08, 1.08], ["C", -1.08, -1.08, -1.08], ["C", -0.02, 1.84, 1.84], ["C", -0.02, -1.84, -1.84], ["C", -1.84, -1.84, -0.02], ["C", -1.84, 0.02, 1.84], ["C", 1.84, 1.84, -0.02], ["C", 1.84, 0.02, -1.84], ["C", 0.02, 1.84, -1.84], ["C", -1.84, -0.02, -1.84], ["C", -1.84, 1.84, 0.02], ["C", 0.02, -1.84, 1.84], ["C", 1.84, -1.84, 0.02], ["C", 1.84, -0.02, 1.84]]}, "notes": {"on all the methods": ["These values are for this defect alone, spread at random, with no clusters or precipitates. The higher concentrations may be far more than the crystal can dissolve.", "A charged defect comes with free carriers or with other defects that balance its charge, and their own scattering is left out, as is any heat that carriers conduct. For a shallow dopant, the free carriers can scatter more than the dopant does.", "Spin–orbit coupling is left out.", "In r²SCAN, the added resistivity at 1e20 per cm³ changes by 1.2% without the finest mesh of wavevectors, by relaxation times, and by 0.82% if the second neighbours' own force constants come from the strain alone.", "In the small supercell, one k-point leaves a force of up to 0.18 eV/Å in r²SCAN on the structure that was relaxed with several. So the defect feels its periodic images strongly there, and the other methods' differences from r²SCAN are less sure.", "The pure crystal's own force constants and scattering rates were calculated once beforehand, in 65 core-hours, which the runs below leave out.", "VASP prints its BRMIX warning once in a charged cell's first, rough run, since that starts from neutral atoms' density. That one is harmless."]}, "run_times": ["r²SCAN relaxation in VASP (64 atoms): 165 s on 32 vCPUs (Intel Xeon).", "r²SCAN relaxation in VASP, 2 runs (64 to 216 atoms): 26 to 422 s each on 16 vCPUs (Intel Xeon).", "r²SCAN force constants in VASP, 2 runs (64 to 216 atoms): 231 to 1,832 s each on 16 vCPUs (AMD EPYC).", "the change in the force constants, and the supercell's stability, 4 runs: 2 to 3 s each on 4 vCPUs (AMD EPYC).", "the T-matrix, and the Boltzmann equation in phono3py, 3 runs: 459 to 522 s each on 16 vCPUs (AMD EPYC).", "the scattering's phase shifts, for any resonances, 3 runs: 91 to 110 s each on 16 vCPUs (AMD EPYC, Intel Xeon).", "HSE06 relaxation in VASP (64 atoms): 125 s on 16 vCPUs (AMD EPYC).", "HSE06 force constants in VASP (64 atoms): 323 s on 16 vCPUs (Intel Xeon).", "PBEsol relaxation in VASP (64 atoms): 39 s on 16 vCPUs (AMD EPYC).", "PBEsol force constants in VASP (64 atoms): 111 s on 16 vCPUs (AMD EPYC)."]}